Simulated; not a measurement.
{"formula": "Cs6TiS4", "space_group": "P6_3mc", "property": "magnetic ordering temperature, exchange couplings and magnons", "method": {"name": "r²SCAN+rVV10 fit to collinear orders' energies, with a classical Monte Carlo", "program": "The DFT code and UppASD 6.0.2", "known_error": "On insulators in our tests, it came within a quarter of the measured ordering temperature for 8 of 17, and was mostly too high."}, "notes": ["These values belong to the calculated collinear order, which may well not be the real one, and another order would have others.", "The couplings are from the energies of collinear orders, with the relaxed crystal held. 7 runs were made, in cells of up to 44 atoms. The k-meshes have 12 to 16 points. The order's distortion, which is averaged out of the structure, is left out of these runs too. It lowers the calculated order, so the model can understate that order's stability and its ordering temperature.", "The Curie–Weiss temperature is much rougher than an ordering temperature, and can have the wrong sign where couplings compete.", "With the same couplings, quantum spins S would have mean-field and Curie–Weiss temperatures (S + 1)/S times as large as these classical ones.", "The remaining notes are on the crystal's structure and ground state.", "r²SCAN+rVV10 can choose the wrong magnetic order, or give one to a crystal that really has none."], "caution": "Some of these results are doubtful; see the notes after them.", "structure": {"cell": {"a": 10.766, "c": 8.303}, "sites": [["Cs", "6c", 0.1369, 0.8631, 0], ["Cs", "6c", 0.4671, 0.5329, 0.3064], ["Ti", "2b", "1/3", "2/3", 0.7069], ["S", "2b", "1/3", "2/3", 0.9936], ["S", "6c", 0.2127, 0.7873, 0.6125]], "relaxed_in": "r²SCAN+rVV10", "starting_structure": "a calculated one from the Alexandria database"}, "values": {"neel_temperature_K": null}, "ground_state": {"method": "r²SCAN+rVV10", "program": "dft", "energy_above_hull_meV_per_atom": 32, "magnetic_order": "antiferromagnetic"}, "notes_on_the_results": {"notes": ["The fit is too poor for any of the figures below to be given as a value. Such a misfit comes from couplings of more than two spins, from orbitals that are filled differently in different orders, or from longer couplings than could be fitted.", "They are fitted to E = −Σ J e·e over pairs of unit vectors, so a positive J favours parallel spins. There are 2 couplings, out to 8.3 Å, which take in those of longer bonds. Of the couplings, 1 is too small to tell from none, and taken as none. The fit misses the energies by 18 meV per spin, where those energies span 43 meV per spin. The spins are Ti 1.8 μB, by the orders' net moments.", "The chief couplings in meV, each with the first atom's number of such neighbours and how their spins lie: Ti–Ti −3.55 (6 at 7.47 Å, opposed).", "All of one atom's couplings add up to: Ti +21.3 meV. In such a sum each counts as positive where it favours this order. In the model, parallel spins lie 21 meV per spin above this order, with the structure held.", "In the model this order is stable against every small turn, so no spiral, canting or other order lies lower.", "In a classical Monte Carlo (UppASD) it orders at 59 K, against 83 K in mean field. The Curie–Weiss temperature is −83 K for these classical spins.", "Magnons, by UppASD's linear spin-wave theory without anisotropy: their band is 24 meV wide, and long waves travel at 16 km/s.", "The remaining notes are on the crystal's structure and ground state.", "A distortion to a lower symmetry strains the crystal by up to 0.4% and shifts atoms by up to 0.07 Å, which is averaged out in the structure that is given.", "Calculated moments can open a gap as narrow as this crystal's in one that is really a metal, as r²SCAN's do in TaSe₂, though a real gap may also be wider."]}, "run_times": {"this_property": ["r²SCAN+rVV10 single point, 7 runs (44 atoms, spin-polarised): from 32 s to 90 s (both of those: 12 k-points) on 16 vCPUs (Intel Xeon), summing to 6.4 min.", "UppASD, classical Heisenberg Monte Carlo temperature scan with the model's ground state and spin waves (4 spins and 12 couplings per cell, supercells of some thousands of spins): 20 s on 16 vCPUs (AMD EPYC).", "Together these used 1.8 vCPU-hours."]}}